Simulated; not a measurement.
{"material": "amorphous SiO₂/largely crystalline HfO₂ with an oxide layer of 50% P and 50% V, at 10.9×10¹⁴ cations/cm²", "family": "thinner and thicker dipole layers between amorphous silica and largely crystalline hafnia", "design": {"dopant": "P", "codopant": "V", "share": 50, "cations": 12}, "added_cations_1e14_per_cm2": {"P": 5.44, "V": 5.44}, "method": "Learned potentials made this structure. NEP89 quenched the two films, and PET-MAD relaxed them, and then, with every mass set to 25 u, melted the middle of the stack at 5000 K, held it at 3200 K for 4.5 ps, cooled it to 1400 K in 9 ps and then to 100 K, and relaxed it. r²SCAN at 500 eV (PAW, Γ point, dipole correction) then relaxed it for up to 12 steps, towards 0.12 eV/Å. Atoms tagged 0 stayed where the potentials put them, and those tagged 2 moved as one body. The undoped stacks' and crystalline oxides' values were calculated beforehand in the DFT code, with the same PAW files. A threshold shift is the vacuum step of a blank, which is the same stack with a layer of HfO₂, less this stack's. In trials with P alone, at eight cations a cell, no chain of bonds joined the silica to the hafnia in 3 of 16 cells. The shift of such a cell is that of two separate faces with the oxide between them, and not of a bonded gate stack. The blank's layer has as many cations as this one. What HSE06 adds to the blank is taken from a blank with eight. No cell was tested for whether bonds still join the silica to the hafnia.", "check_against_measurements": "At this dose the method failed its check. With La, Al and Y, mean shifts from the blank were 0.37 V off, where predicting no shift gives 0.29, though the three came out in the measured order. From the stack with no layer, which wasn't the check's zero, they were 0.20 V off. The measured values were interpolated or scaled from other doses, and the other elements and quantities are unchecked at this one. No measured shift was compared for P. No measured shift was compared for V.", "limits": "There is no silicon channel, gate metal or fixed charge, and the layer was put at the interface by hand. The potentials have no explicit long-range electrostatics. PET-MAD's energies favour large dipoles more than r²SCAN's do, so it probably exaggerates differences between layers. The slab's free faces can set its gap. The melt's height is fixed by an assumed volume for each oxide, which the added thickness mostly repeats.", "note": "This is one small glass. Its step scatters from glass to glass by 0.6 to 1.2 V, depending on the layer, so only the mean of many is a prediction. A state's shares are as the DFT code divides it among the atoms, and another division would give other shares.", "zero_of_the_shifts": "The blank only adds HfO₂ to HfO₂, which should shift nothing, yet its vacuum step lies 0.41 ± 0.05 V from that of the stack with no layer, for an unknown cause. So the zero of these shifts is unsure by about that much, and those from the blank were mostly more negative than the measured ones.", "r2SCAN": {"vacuum_step_hafnia_less_silica_eV": -0.248, "slab_gap_eV": 1.118, "highest_filled_state_shares": {"O": 0.95, "Si": 0.0, "Hf": 0.05, "V": 0.0, "P": 0.0}, "lowest_empty_state_shares": {"O": 0.25, "Si": 0.01, "Hf": 0.0, "V": 0.73, "P": 0.02}, "threshold_shift_V": -0.809, "largest_force_left_eV_per_angstrom": 0.101, "dopants": {"P": {"effective_coordination_number": 4.06, "oxygen_bond_angstrom": 1.553, "share_of_its_oxygens_on_Si": 0.09, "share_of_its_oxygens_on_Hf": 0.52}, "V": {"effective_coordination_number": 3.6, "oxygen_bond_angstrom": 1.709, "share_of_its_oxygens_on_Si": 0.1, "share_of_its_oxygens_on_Hf": 0.29}}, "Si_O_Si_bridges": 46, "oxygens_on_one_Si": 4, "O_O_bonds": 0}, "structure_from_the_learned_potentials": {"cell_angstrom": [10.5, 10.5, 32.0], "elements": "O Si O O Si O O O Si O O O Si Si O O Si O O Si Si Si O O O O O O O Si Si O O Si O Si Si O Si O O O O O O O Si O O Si O Si O Si O Si O O O Si O O O Si O O Si Si O O O O O O Hf O O Hf O Hf O Hf O O Hf O O O O O O Hf O O Hf Hf O O Hf O Hf O O O O O O Hf Hf Hf O Hf O Hf Hf O Hf O O O O Hf O O O Hf Hf O O Hf O O O Hf O O Hf O O O Hf O O O O O V P O V O O P O O O O O O O O O O V P V O O O P V O O O O P O O V P O O O O O O", "tags": "111010011110011110000000011011011100110100001000111110100110100100001011222122221211212122112121111122112111112221121122112212211222121112221221111111111111111111111111111111111111111111", "positions_angstrom": [[1.351, 9.524, 11.317], [0.067, 10.481, 11.202], [5.97, 6.165, 9.19], [5.727, 4.44, 7.371], [4.248, 8.32, 11.54], [9.86, 3.636, 5.971], [4.069, 10.345, 7.71], [7.703, 7.87, 10.587], [0.909, 1.879, 13.039], [6.814, 3.814, 9.694], [0.637, 9.379, 17.803], [3.89, 1.062, 5.367], [5.192, 7.603, 6.155], [6.185, 1.015, 10.997], [0.903, 4.692, 10.004], [3.191, 5.819, 9.269], [1.574, 6.008, 9.326], [2.062, 2.992, 5.72], [9.553, 6.292, 6.129], [6.739, 4.906, 8.528], [4.602, 10.347, 6.164], [10.162, 10.208, 6.597], [0.714, 2.523, 7.907], [4.682, 3.587, 5.283], [3.867, 2.398, 7.626], [7.817, 8.231, 13.32], [2.4, 1.348, 12.653], [0.279, 1.008, 5.8], [8.892, 2.282, 9.055], [8.536, 8.694, 9.448], [3.622, 2.554, 6.006], [1.103, 7.209, 10.313], [4.947, 1.623, 11.857], [6.998, 8.515, 11.907], [6.201, 0.14, 6.332], [4.479, 6.776, 8.999], [1.53, 7.971, 11.665], [0.505, 1.272, 10.317], [4.22, 1.172, 8.652], [3.203, 1.156, 9.959], [7.399, 4.626, 5.395], [4.439, 8.884, 5.457], [8.222, 4.952, 7.842], [5.248, 6.187, 5.361], [5.692, 1.092, 9.415], [1.017, 6.368, 7.837], [5.783, 4.693, 5.778], [9.318, 7.638, 8.465], [9.752, 6.555, 14.553], [0.071, 4.362, 11.355], [6.416, 1.823, 19.246], [3.514, 0.9, 11.566], [10.333, 0.693, 12.641], [8.778, 4.847, 6.296], [6.668, 10.052, 11.529], [7.301, 9.563, 6.835], [8.658, 9.953, 6.056], [0.793, 3.232, 12.191], [2.997, 7.468, 12.073], [10.303, 7.266, 7.221], [7.509, 1.894, 11.249], [10.142, 0.188, 8.151], [4.367, 7.405, 7.526], [8.078, 3.002, 10.248], [7.586, 9.566, 8.437], [0.325, 8.695, 6.567], [10.347, 1.604, 8.919], [0.586, 2.57, 6.292], [9.059, 4.0, 11.008], [6.732, 8.081, 6.432], [9.389, 9.667, 10.469], [4.386, 8.074, 9.956], [8.705, 9.416, 24.702], [5.206, 6.693, 24.902], [1.706, 8.167, 26.287], [3.886, 0.631, 19.201], [3.448, 1.772, 26.711], [10.452, 0.331, 25.181], [5.199, 4.164, 24.705], [10.452, 5.58, 25.188], [2.388, 3.517, 18.248], [5.208, 8.166, 26.292], [3.399, 2.876, 22.786], [5.214, 1.43, 21.81], [6.954, 0.329, 25.189], [3.658, 7.987, 23.244], [6.951, 1.769, 26.716], [6.661, 8.005, 22.708], [10.456, 9.462, 26.655], [1.704, 6.693, 24.9], [3.89, 9.386, 21.048], [8.674, 3.805, 22.553], [1.702, 1.443, 24.895], [8.826, 10.409, 21.083], [8.7, 2.916, 26.292], [1.782, 9.109, 22.545], [1.521, 10.37, 21.061], [6.36, 7.146, 19.543], [7.144, 1.148, 21.11], [9.447, 1.257, 16.676], [1.7, 2.915, 26.289], [6.959, 9.463, 26.665], [8.762, 2.46, 20.996], [3.321, 8.246, 18.488], [3.455, 7.023, 26.711], [7.105, 2.573, 22.856], [3.318, 0.094, 23.088], [6.784, 6.425, 21.357], [10.428, 1.245, 21.397], [5.101, 8.643, 19.493], [10.452, 1.768, 26.712], [3.453, 5.58, 25.186], [8.704, 6.693, 24.901], [5.363, 3.481, 22.653], [1.731, 3.872, 22.414], [8.702, 1.446, 24.899], [3.272, 1.135, 21.191], [10.481, 5.509, 22.686], [3.458, 9.465, 26.663], [10.457, 7.02, 26.716], [1.624, 1.351, 17.046], [8.573, 9.148, 22.594], [5.211, 9.414, 24.706], [5.204, 1.442, 24.902], [8.56, 7.552, 21.277], [8.706, 8.167, 26.289], [6.953, 5.578, 25.19], [10.472, 2.855, 22.854], [6.305, 9.777, 20.716], [3.453, 0.329, 25.185], [6.943, 4.211, 26.666], [1.71, 9.414, 24.702], [2.243, 4.776, 20.539], [5.2, 2.917, 26.291], [7.05, 0.034, 23.08], [10.443, 10.45, 23.076], [5.247, 9.512, 22.57], [8.694, 4.166, 24.708], [6.957, 7.019, 26.717], [1.7, 4.164, 24.706], [5.832, 3.797, 19.017], [10.445, 4.211, 26.662], [3.448, 4.214, 26.663], [6.891, 5.188, 23.118], [10.411, 7.888, 22.449], [4.648, 6.767, 21.287], [9.538, 2.588, 15.536], [0.01, 5.759, 18.84], [3.993, 3.03, 20.129], [3.174, 2.436, 16.865], [10.371, 5.632, 12.342], [0.668, 7.753, 13.032], [0.49, 6.3, 13.621], [0.503, 2.285, 14.576], [10.402, 4.324, 19.049], [1.144, 6.389, 18.025], [8.713, 5.358, 21.206], [2.263, 8.04, 16.085], [9.195, 6.252, 17.969], [9.24, 4.29, 16.325], [7.627, 6.266, 16.046], [5.587, 7.802, 12.26], [4.084, 0.81, 16.621], [0.292, 0.598, 17.712], [3.11, 4.142, 19.458], [1.889, 8.054, 17.609], [10.493, 1.149, 19.21], [7.3, 4.607, 17.889], [3.91, 9.853, 11.82], [8.33, 5.309, 17.041], [8.021, 6.733, 14.275], [3.327, 5.485, 22.969], [5.868, 9.85, 17.987], [4.864, 2.801, 17.528], [4.2, 5.083, 18.907], [9.817, 6.581, 21.603], [0.06, 6.644, 20.178], [7.55, 5.568, 13.356], [5.083, 0.851, 18.055], [3.451, 6.85, 22.207], [1.626, 2.344, 21.076], [1.59, 5.611, 14.264], [8.318, 2.407, 14.579], [6.119, 4.364, 20.928], [2.158, 7.272, 21.544], [3.058, 3.148, 15.484]]}, "structure_after_r2SCAN": {"cell_angstrom": [10.5, 10.5, 32.0], "elements": "O Si O O Si O O O Si O O O Si Si O O Si O O Si Si Si O O O O O O O Si Si O O Si O Si Si O Si O O O O O O O Si O O Si O Si O Si O Si O O O Si O O O Si O O Si Si O O O O O O Hf O O Hf O Hf O Hf O O Hf O O O O O O Hf O O Hf Hf O O Hf O Hf O O O O O O Hf Hf Hf O Hf O Hf Hf O Hf O O O O Hf O O O Hf Hf O O Hf O O O Hf O O Hf O O O Hf O O O O O V P O V O O P O O O O O O O O O O V P V O O O P V O O O O P O O V P O O O O O O", "tags": "111010011110011110000000011011011100110100001000111110100110100100001011222122221211212122112121111122112111112221121122112212211222121112221221111111111111111111111111111111111111111111", "positions_angstrom": [[1.386, 9.553, 11.272], [0.085, 10.489, 11.193], [5.973, 6.168, 9.184], [5.727, 4.44, 7.371], [4.269, 8.335, 11.542], [9.86, 3.636, 5.971], [4.069, 10.345, 7.71], [7.725, 7.869, 10.591], [0.932, 1.893, 13.021], [6.806, 3.804, 9.681], [0.774, 9.305, 17.605], [3.89, 1.062, 5.367], [5.192, 7.603, 6.155], [6.203, 1.016, 10.98], [0.907, 4.71, 10.002], [3.198, 5.81, 9.256], [1.584, 6.013, 9.319], [2.062, 2.992, 5.72], [9.553, 6.292, 6.129], [6.739, 4.906, 8.528], [4.602, 10.347, 6.164], [10.162, 10.208, 6.597], [0.714, 2.523, 7.907], [4.682, 3.587, 5.283], [3.867, 2.398, 7.626], [7.843, 8.272, 13.315], [2.422, 1.377, 12.624], [0.279, 1.008, 5.8], [8.889, 2.276, 9.038], [8.545, 8.698, 9.449], [3.622, 2.554, 6.006], [1.142, 7.232, 10.289], [4.974, 1.637, 11.84], [7.02, 8.525, 11.908], [6.201, 0.14, 6.332], [4.479, 6.776, 8.999], [1.558, 8.005, 11.633], [0.509, 1.284, 10.31], [4.22, 1.172, 8.652], [3.212, 1.161, 9.953], [7.399, 4.626, 5.395], [4.439, 8.884, 5.457], [8.222, 4.952, 7.842], [5.248, 6.187, 5.361], [5.697, 1.093, 9.4], [1.017, 6.368, 7.837], [5.783, 4.693, 5.778], [9.318, 7.638, 8.465], [9.78, 6.624, 14.524], [0.058, 4.38, 11.342], [6.501, 1.778, 19.106], [3.542, 0.917, 11.557], [10.366, 0.692, 12.634], [8.778, 4.847, 6.296], [6.683, 10.052, 11.5], [7.301, 9.563, 6.835], [8.658, 9.953, 6.056], [0.767, 3.239, 12.17], [3.012, 7.5, 12.082], [10.303, 7.266, 7.221], [7.528, 1.89, 11.231], [10.142, 0.188, 8.151], [4.367, 7.405, 7.526], [8.079, 3.003, 10.229], [7.586, 9.566, 8.437], [0.325, 8.695, 6.567], [10.347, 1.604, 8.919], [0.586, 2.57, 6.292], [9.054, 4.021, 10.967], [6.732, 8.081, 6.432], [9.406, 9.672, 10.465], [4.389, 8.07, 9.958], [8.798, 9.346, 24.562], [5.299, 6.623, 24.761], [1.8, 8.097, 26.147], [4.01, 0.569, 19.059], [3.541, 1.702, 26.571], [10.546, 0.261, 25.041], [5.292, 4.094, 24.564], [10.546, 5.51, 25.048], [2.519, 3.498, 18.069], [5.301, 8.097, 26.152], [3.502, 2.819, 22.633], [5.316, 1.38, 21.666], [7.047, 0.259, 25.048], [3.75, 7.924, 23.107], [7.045, 1.699, 26.576], [6.747, 7.951, 22.545], [10.549, 9.392, 26.514], [1.797, 6.623, 24.759], [4.012, 9.314, 20.896], [8.773, 3.744, 22.412], [1.796, 1.373, 24.755], [8.934, 10.352, 20.958], [8.793, 2.846, 26.152], [1.876, 9.047, 22.413], [1.632, 10.311, 20.931], [6.462, 7.103, 19.402], [7.248, 1.092, 20.978], [9.523, 1.19, 16.582], [1.793, 2.845, 26.148], [7.052, 9.393, 26.524], [8.864, 2.407, 20.85], [3.472, 8.24, 18.236], [3.548, 6.953, 26.571], [7.221, 2.503, 22.731], [3.412, 0.032, 22.937], [6.876, 6.368, 21.215], [10.533, 1.184, 21.28], [5.23, 8.622, 19.332], [10.545, 1.698, 26.572], [3.547, 5.51, 25.046], [8.798, 6.623, 24.76], [5.477, 3.406, 22.543], [1.833, 3.81, 22.28], [8.796, 1.376, 24.759], [3.376, 1.089, 21.053], [10.574, 5.448, 22.536], [3.551, 9.395, 26.522], [10.55, 6.95, 26.575], [1.726, 1.308, 16.932], [8.674, 9.086, 22.459], [5.304, 9.344, 24.566], [5.297, 1.372, 24.762], [8.658, 7.492, 21.145], [8.8, 8.097, 26.149], [7.046, 5.508, 25.049], [10.568, 2.793, 22.72], [6.421, 9.731, 20.554], [3.546, 0.259, 25.045], [7.036, 4.141, 26.526], [1.803, 9.344, 24.561], [2.331, 4.715, 20.384], [5.293, 2.847, 26.15], [7.148, -0.034, 22.927], [10.548, 10.374, 22.935], [5.339, 9.451, 22.432], [8.787, 4.096, 24.568], [7.05, 6.949, 26.576], [1.793, 4.094, 24.565], [5.926, 3.746, 18.893], [10.538, 4.141, 26.522], [3.542, 4.144, 26.522], [6.979, 5.117, 22.971], [10.511, 7.819, 22.312], [4.744, 6.686, 21.158], [9.579, 2.545, 15.493], [0.15, 5.717, 18.713], [4.079, 2.965, 19.965], [3.286, 2.395, 16.717], [10.345, 5.656, 12.315], [0.66, 7.783, 12.969], [0.492, 6.337, 13.571], [0.567, 2.296, 14.555], [10.516, 4.28, 18.888], [1.289, 6.346, 17.908], [8.81, 5.301, 21.061], [2.357, 7.938, 15.876], [9.338, 6.239, 17.842], [9.296, 4.276, 16.2], [7.681, 6.262, 16.015], [5.609, 7.812, 12.251], [4.17, 0.793, 16.468], [0.412, 0.523, 17.585], [3.213, 4.094, 19.312], [2.025, 7.991, 17.412], [10.614, 1.052, 19.087], [7.437, 4.577, 17.84], [3.937, 9.87, 11.805], [8.433, 5.291, 16.973], [8.044, 6.773, 14.279], [3.4, 5.431, 22.826], [5.989, 9.838, 17.811], [4.994, 2.769, 17.366], [4.306, 5.043, 18.785], [9.913, 6.519, 21.464], [0.167, 6.588, 20.045], [7.611, 5.61, 13.34], [5.196, 0.834, 17.919], [3.544, 6.794, 22.068], [1.722, 2.292, 20.937], [1.606, 5.641, 14.179], [8.38, 2.34, 14.511], [6.214, 4.284, 20.8], [2.263, 7.222, 21.392], [3.166, 3.11, 15.332]]}, "run_times": ["melt and quench of 2 cells with the learned potential PET-MAD, 64 runs (186 atoms): 2,482 to 6,458 s each on 4 vCPUs (AMD EPYC, Intel Xeon).", "r²SCAN relaxation, 127 runs (186 atoms): 178 to 1,046 s each on 16 vCPUs (AMD EPYC, Intel Xeon).", "HSE06 single point, 4 runs (186 atoms): 775 to 1,343 s each on 16 vCPUs (AMD EPYC, Intel Xeon)."]}